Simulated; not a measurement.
{"formula": "CuAu3", "space_group": "Pm-3m", "property": "phonon spectrum", "method": {"name": "harmonic phonons by finite displacements in r²SCAN", "program": "The DFT code for the forces and phonopy 4.13 for the interpolation, with our own scripts for the force constants and sums", "known_error": "In our tests on crystals that r²SCAN makes metals without moments, the entropy at 298 K was typically 2% from the measured one and at worst 13% too low (13 crystals), the highest optical frequency at Γ, without any longitudinal shift, typically 4% and at worst 14% (14), and the zone's boundary wasn't tested."}, "notes": ["The force constants are from frozen waves at 5 distinct wavevectors, on a superlattice that is at least 11 Å across.", "The electrons are smeared by 0.15 eV, which weakens any anomaly that comes from the Fermi surface.", "The sums over the modes are given whether or not the crystal survives to each temperature, and leave out anharmonicity, thermal expansion and the electrons' part.", "The k-points can move a metal's low modes far: in our tests a denser mesh raised one by half in one metal, and made a large imaginary one real in another.", "An instability that the Fermi surface causes between the calculated wavevectors could be missed, as could a weak one to a uniform strain.", "The Debye temperature is that of a Debye spectrum with the same mean frequency, and can lie far from the usual one, which rests on the sound waves.", "The dispersion's lines are in the reciprocal axes of the conventional cell, and run from Γ up to the wave that doubles the primitive cell. A point with * is interpolated, which is least sure for the lowest branches, and can make a real mode imaginary.", "The values leave out spin–orbit coupling.", "The remaining notes are on the crystal's structure and ground state.", "A real form can lie above another if it is made at high pressure or temperature. DFT can also misrank two forms, as r²SCAN puts rutile above anatase, and hcp Co above bcc."], "caution": "The crystal's structure or ground state is in some doubt; see the notes after the results.", "structure": {"cell": {"a": 4.01}, "sites": [["Cu", "1a", 0, 0, 0], ["Au", "3c", 0, 0.5, 0.5]], "relaxed_in": "r²SCAN", "starting_structure": "a measured one from the Crystallography Open Database"}, "values": {"has_imaginary_modes": false, "highest_frequency_cm-1": 183, "optical_frequencies_at_gamma_cm-1": [80, 80, 80, 104, 104, 104, 157, 157, 157], "frequencies_at_zone_boundary_cm-1": {"M": [28, 72, 72, 77, 78, 78, 102, 111, 127, 127, 131, 157], "R": [31, 31, 31, 81, 81, 85, 85, 85, 148, 148, 148, 183], "X": [52, 52, 70, 70, 74, 106, 106, 114, 114, 130, 135, 135]}, "dispersion_cm-1": {"(ζ, 0, 0)": {"ζ = 0": [0, 0, 0, 80, 80, 80, 104, 104, 104, 157, 157, 157], "ζ = 1/8*": [16, 16, 33, 79, 80, 80, 104, 104, 105, 155, 155, 155], "ζ = 1/4*": [31, 31, 64, 77, 78, 78, 105, 106, 106, 149, 149, 149], "ζ = 3/8*": [45, 45, 74, 74, 75, 91, 106, 111, 111, 139, 140, 140], "ζ = 1/2": [52, 52, 70, 70, 74, 106, 106, 114, 114, 130, 135, 135]}, "(ζ, ζ, 0)": {"ζ = 0": [0, 0, 0, 80, 80, 80, 104, 104, 104, 157, 157, 157], "ζ = 1/8*": [17, 22, 48, 76, 80, 82, 103, 104, 106, 151, 152, 156], "ζ = 1/4*": [32, 44, 66, 76, 79, 96, 99, 104, 113, 138, 140, 153], "ζ = 3/8*": [35, 62, 65, 74, 78, 88, 103, 120, 122, 125, 129, 154], "ζ = 1/2": [28, 72, 72, 77, 78, 78, 102, 111, 127, 127, 131, 157]}, "(ζ, ζ, ζ)": {"ζ = 0": [0, 0, 0, 80, 80, 80, 104, 104, 104, 157, 157, 157], "ζ = 1/8*": [22, 22, 60, 73, 82, 82, 104, 104, 105, 149, 149, 156], "ζ = 1/4": [38, 38, 57, 83, 83, 98, 100, 100, 112, 136, 136, 161], "ζ = 3/8*": [39, 39, 39, 83, 83, 87, 87, 90, 140, 142, 142, 175], "ζ = 1/2": [31, 31, 31, 81, 81, 85, 85, 85, 148, 148, 148, 183]}}, "density_of_states": {"bin_width_cm-1": 10, "percent_of_modes": [0, 0, 1, 6, 7, 6, 5, 10, 11, 7, 12, 6, 6, 11, 5, 5, 2, 1, 0]}, "mean_frequency_cm-1": 95, "mean_frequency_by_element_cm-1": {"Cu": 106, "Au": 92}, "debye_temperature_of_the_mean_frequency_K": 183, "widest_gap_cm-1": 0, "zero_point_energy_meV_per_atom": 17.8, "vibrational_free_energy_meV_per_atom": {"50 K": 16, "100 K": 8, "200 K": -23, "298 K": -66, "600 K": -242, "1000 K": -537}, "vibrational_entropy_J_per_K_mol_atoms": {"50 K": 9.0, "100 K": 21.4, "200 K": 37.1, "298 K": 46.8, "600 K": 64.1, "1000 K": 76.8}, "isochoric_heat_capacity_J_per_K_mol_atoms": {"50 K": 14.0, "100 K": 21.1, "200 K": 23.9, "298 K": 24.4, "600 K": 24.8, "1000 K": 24.9}, "isochoric_specific_heat_at_298_K_J_per_g_K": 0.149, "mean_on_site_force_constant_N_per_m": {"Cu": 44, "Au": 116}, "rms_displacement_along_one_axis_at_298_K_Å": {"Cu": 0.118, "Au": 0.098}, "rms_displacement_along_one_axis_at_0_K_Å": {"Cu": 0.052, "Au": 0.034}}, "ground_state": {"method": "r²SCAN", "program": "dft", "energy_above_hull_meV_per_atom": 13, "magnetic_order": "none"}, "notes_on_the_results": {"notes": ["The zone's boundary is listed only where a wave doubles the cell. The softest mode there has 100% of its kinetic energy on Au. Au moves furthest.", "The spectrum has no gap wider than 6 cm⁻¹.", "The remaining notes are on the crystal's structure and ground state.", "Another structure of this formula, one from Alexandria in space group P4/mmm, lies 10 meV per atom below the crystal."]}, "run_times": {"this_property": ["r²SCAN single point (4 atoms, 2,000 k-points): 3 s on 4 vCPUs (AMD EPYC).", "r²SCAN single point, 8 runs: from 14 s (4 atoms, 2,000 k-points) to 2.3 min (16 atoms, 500 k-points) on 16 vCPUs, summing to 7.2 min.", "phonopy, phonon spectrum and thermal properties from given force constants (4 atoms): 1 s on 4 vCPUs (AMD EPYC).", "phonopy, phonon density of states from given force constants (4 atoms): 2 s on 4 vCPUs (AMD EPYC).", "phonopy, phonon dispersion from given force constants (4 atoms): 2 s on 4 vCPUs (AMD EPYC).", "Together these used 1.9 vCPU-hours."]}}